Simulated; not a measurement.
{"fragment": "Ru(C6H6)(chd)", "formula": "RuC12H14", "covered_by": "C2H5*, 7 in the cell, or 4.3 a nm²", "abbreviations": {"chd": "1,3-cyclohexadiene, C6H8", "C6H6": "benzene, C6H6"}, "face": "RuAl(100)", "about": "Part of a network of reactions for the thermal atomic layer deposition of RuAl on itself. The slab was cut from the crystal at rev-vdW-DF2's lattice (a = 2.993 Å), and is 8.8 Å thick, with its lowest 57% of atoms held and Al outermost. In rev-vdW-DF2 it had the lowest surface energy of 8 endings of 5 low-index faces that aren't polar, each in its smallest cell, at chemical potentials midway between those of the film's equilibria with its two neighbouring solids. In rev-vdW-DF2's tests of this slab with Cl, CO and an adatom, a finer k-mesh than the energies' moved an energy of adsorption by up to 0.02 eV (0.9%), a wider cell (where the site was the same) by 0.02 eV (0.9%), and more held layers by 0.02 eV (1.2%), where the percentages are of those energies' mean size.", "method": "Plane-wave PAW DFT in our DFT code. rev-vdW-DF2 made the structures and vibrations, from starts that learned potentials proposed, and r²SCAN+rVV10, optB88-vdW and RPBE are single points on those structures. optB88-vdW is close kin to rev-vdW-DF2, so their agreement shows little. RPBE has no dispersion, so it binds large fragments too weakly, to the slab and to each other. A star marks what is adsorbed. Energies are electronic, with no zero-point energy unless they say so. PET-MAD ran with D3 dispersion. The slab is Al72Ru54, with its lowest 72 atoms held, in a cell of 1.61 nm² by 30 Å, with a dipole correction. Its k-mesh is 2×2 shifted for structures and 3×3 for energies, which are extrapolated from a Gaussian smearing of 0.2 eV. Each energy had a search for lower electronic states. rev-vdW-DF2's also tested for a magnet, and the other methods have spin only where it found one. In a bond or a structure the slab's atoms are marked (s) and the layer's (l), and z is from the slab's highest atom under the layer alone. Atoms count as bonded within 1.22 times the sum of their covalent radii plus 0.1 Å, and hollows of different stacking aren't told apart. Wavenumbers are with the slab held still, so by the reduced mass the stretch of a bond to one of its atoms is too low, by up to about half where that atom is much the lighter. The layer is held still too, so the stretch of a heavy atom's bond to one of its light atoms can be several times too low. The layer's copies are spectators, and whatever the equation names is added to them. Every structure has that same count, which stay whole on the slab but are arranged anew, and its energy is taken against the layer alone, as its own search arranged it, which needn't be the lowest way. What is added can squeeze the spectators into the rest of a small cell, which can cost more than on a wide face at this coverage. Only a metal atom that is added, bare or in a complex, may bond to spectators, and not if one of its ligands is their like. Any other bond to one counts as another species, and so as another step. Whether such a layer would form, or last at a process's temperature, isn't tested here.", "the_layer_alone_in_rev-vdW-DF2": {"copies_by_their_bonds": {"C to 1 Al": 7}}, "known_errors": ["Against 9 binding energies of H, O and small molecules on Ru, Rh and Ir, derived from measurements, the mean absolute error was 0.33 eV (29% of the mean size) in rev-vdW-DF2, 0.49 (43%) in r²SCAN+rVV10, 0.33 (29%) in optB88-vdW and 0.29 (25%) in RPBE. In rev-vdW-DF2, all of them were too strong. RPBE's error is mostly that of NH₃ and two alkanes, which it binds too weakly or not at all. In rev-vdW-DF2, 7 differences between them of over 0.2 eV (0.61 on average) were 25% off, and 100% had the right sign. So rev-vdW-DF2 missed our pass mark (0.2 eV and 25%, with differences under 50% off and 85% right in sign). Trends between faces are barely tested. No measured case had a halogen, a precursor or a large ligand, or was on Mo or a compound.", "In all 26 whole reactions that were checked against tabulated enthalpies (of metal halides, carbonyls and RuO₄), all four methods put the way from the gaseous precursor to the film too far uphill, by a mean 1.6 to 1.9 eV a molecule (47% to 57% of the mean size). Their spread doesn't show this error, and how it's shared among the steps is unknown.", "That check is of clean faces. Among spectators only two values were checked, water's binding among O on Ru and CO's barrier to burning among O on Rh (with 0.44 of a layer, against the measured 0.5), and the mean absolute error was 0.18 eV (20% of the mean size) in rev-vdW-DF2, 0.33 (37%) in r²SCAN+rVV10, 0.18 (21%) in optB88-vdW and 0.27 (30%) in RPBE. These are too few for a pass.", "A lower arrangement may exist. A fragment that is no step's reactant has seldom had such a start.", "Of 161 random states and tops on covered faces, a search twice as long from another seed found one lower by over 0.1 eV for 29 (18%), by 1.12 eV at most, and only a higher one for 25. It found one for 1 of the 2 that had none.", "In 14 random cases with no spin in the narrower cells, VASP's r²SCAN+rVV10 gave the saddles' heights over their two ends within 0.008 eV of this program's on average (1.0% of their mean size), and 0.04 eV at worst."], "search": "The learned potential PET-MAD relaxed 56 starts, and then 64 changes to the lowest. The starts brought the free molecule down onto the layer or into a hole in it, or took its poses from the clean face, so a lower form may lie behind a barrier. Another learned potential relaxed the lowest again. DFT relaxed 5 of the proposed structures.", "reaction": "Ru(C6H6)(chd)(g) → Ru(C6H6)(chd)*", "its_energy_eV": {"covered": {"rev-vdW-DF2": -0.52, "r²SCAN+rVV10": -0.65, "optB88-vdW": -0.74, "signs": "differ, but only by RPBE's"}, "clean": {"rev-vdW-DF2": -0.63, "r²SCAN+rVV10": -0.68, "optB88-vdW": -0.75, "RPBE": 0.21}}, "rise_from_the_clean_face_eV": {"rev-vdW-DF2": 0.11, "r²SCAN+rVV10": 0.03, "optB88-vdW": 0.01, "signs": "too near zero to tell"}, "in_rev-vdW-DF2": {"bonded": "no bond to the slab", "bonded_on_the_clean_face": "no bond to the slab", "bonds_to_the_slab_Å": "none, and the nearest contact is 2.59 Å", "own_bonds_Å": {"Ru1–C2": 2.15, "Ru1–C4": 2.14, "C2–C4": 1.43, "Ru1–C6": 2.17, "C4–C6": 1.44, "C6–C8": 1.52, "C8–C11": 1.54, "Ru1–C14": 2.18, "C2–C14": 1.44, "C11–C14": 1.52, "Ru1–C16": 2.26, "Ru1–C18": 2.23, "C16–C18": 1.42, "Ru1–C20": 2.21, "C18–C20": 1.42, "Ru1–C22": 2.19, "C20–C22": 1.43, "Ru1–C24": 2.23, "C22–C24": 1.42, "Ru1–C26": 2.23, "C16–C26": 1.42, "C24–C26": 1.43}, "bader_charge_e": -0.02, "bader_charges_e": {"Ru1": 0.63, "C2": -0.11, "C4": -0.11, "C6": -0.11, "C8": 0.06, "C11": 0.06, "C14": -0.11, "C16": -0.07, "C18": -0.07, "C20": -0.12, "C22": -0.1, "C24": -0.11, "C26": -0.09}, "work_function_eV": {"the_layer_alone": 4.21, "with_it": 4.05}, "wavenumbers_cm-1": "25 35 37 44 51 54 73 119 124 151 232 311 335 371 376 404 411 423 453 516 560 594 602 605 632 768 784 809 823 832 841 844 865 874 886 888 917 919 964 977 982 986 995 998 1010 1053 1096 1107 1119 1124 1127 1162 1219 1242 1297 1301 1309 1375 1384 1403 1410 1413 1417 1435 1448 1466 1480 2887 2902 2941 2960 3010 3018 3020 3063 3077 3079 3084 3088 3093 3099", "to_the_nearest_spectators_Å": ["H21–H(l) 2.03", "H25–H(l) 2.18", "H21–H(l) 2.36"]}, "run_times": ["a search for a fragment's layers with the learned potential PET-MAD (252 atoms): 12,454 s on 16 vCPUs (Intel Xeon).", "anneals by molecular dynamics, and relaxations with a learned potential, and not DFT (175 atoms): 81 s on one shared H100.", "relaxations with a learned potential, and not DFT, 2 runs (175 to 202 atoms): 2 to 3 s each on one shared H100.", "rev-vdW-DF2 relaxation of a slab in our DFT code, 9 runs (175 to 202 atoms): 168 to 6,352 s each on 16 vCPUs (AMD EPYC, Intel Xeon).", "rev-vdW-DF2 single point on a slab in our DFT code, with a search for lower electronic states, 3 runs (175 atoms): 78 to 1,079 s each on 16 vCPUs (AMD EPYC, Intel Xeon).", "a search for a fragment's poses with the learned potential PET-MAD (153 atoms): 1,210 s on 16 vCPUs (AMD EPYC).", "a search for a fragment's poses among spectators with the learned potential PET-MAD (202 atoms): 2,051 s on 16 vCPUs (AMD EPYC).", "r²SCAN+rVV10 single point on a slab in our DFT code, with a search for lower electronic states (175 atoms): 404 s on 16 vCPUs (Intel Xeon).", "optB88-vdW single point on a slab in our DFT code, with a search for lower electronic states (175 atoms): 159 s on 16 vCPUs (AMD EPYC).", "RPBE single point on a slab in our DFT code, with a search for lower electronic states (175 atoms): 93 s on 16 vCPUs (AMD EPYC).", "rev-vdW-DF2 single point on a slab in our DFT code, with a search for lower electronic states (202 atoms): 297 s on 32 vCPUs (AMD EPYC).", "rev-vdW-DF2 force constants of an adsorbate by finite differences in our DFT code, 5 runs (202 atoms): 899 to 3,561 s each on 16 vCPUs (AMD EPYC, Intel Xeon).", "r²SCAN+rVV10 single point on a slab in our DFT code, with a search for lower electronic states (202 atoms): 357 s on 32 vCPUs (Intel Xeon).", "optB88-vdW single point on a slab in our DFT code, with a search for lower electronic states (202 atoms): 124 s on 32 vCPUs (Intel Xeon).", "RPBE single point on a slab in our DFT code, with a search for lower electronic states (202 atoms): 86 s on 32 vCPUs (Intel Xeon)."]}